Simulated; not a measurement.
{"formula": "RbMnFeCl5", "space_group": "C2/c", "property": "band gap", "method": {"name": "HSE06, without phonons or spin–orbit coupling", "program": "dft", "known_error": "In our tests on 44 magnetic insulators of 3d metals, HSE06 missed the measured gap, mostly an edge of absorption, by 0.7 eV on average, and was usually too wide."}, "notes": ["Whether the gap is direct is judged in the zone of the magnetic cell, which is twice as large as the crystal's primitive cell and folds its bands.", "Excitations within a partly filled d shell can absorb light far below this gap.", "The remaining notes are on the crystal's structure and ground state.", "r²SCAN+U+rVV10 can choose the wrong magnetic order, or give one to a crystal that really has none."], "structure": {"cell": {"a": 8.542, "b": 11.654, "c": 9.164, "beta": 110.47}, "sites": [["Rb", "4e", 0, 0.3452, 0.25], ["Mn", "4a", 0, 0, 0], ["Fe", "4e", 0, 0.6847, 0.25], ["Cl", "4e", 0, 0.0698, 0.25], ["Cl", "8f", 0.1091, 0.2008, 0.6016], ["Cl", "8f", 0.1886, 0.4269, 0.945]], "relaxed_in": "r²SCAN+U+rVV10 (U = 1.7 eV on Mn and 2.5 eV on Fe)", "starting_structure": "a calculated one from the Alexandria database"}, "values": {"band_gap_eV": 3.59, "gap_type": "direct", "least_direct_gap_eV": 3.59, "sizes_of_the_largest_moments_within_atomic_spheres_μB": {"Mn": 4.43, "Fe": 3.51}}, "ground_state": {"method": "r²SCAN+U+rVV10", "program": "dft", "energy_above_hull_meV_per_atom": 48, "band_gap_eV": 2.86, "magnetic_order": "antiferromagnetic"}, "run_times": {"this_property": ["HSE06 single point with band energies (32 atoms, 8 k-points, bands at 4 k-points, spin-polarised): 1.8 min on 32 vCPUs (Intel Xeon)."]}}